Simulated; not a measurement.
{"formula": "SnO", "space_group": "P4/nmm", "property": "a dopant's or impurity's charge states, levels and formation energy", "of": {"defect": "Sb on Sn's site"}, "series": ["Guests on Sn's site in SnO (P4/nmm)", "Sb on Sn's site in different crystals"], "results": {"r²SCAN+rVV10": {"method": {"name": "r²SCAN+rVV10 supercell at one k-point, searched from several starting structures in PBEsol, corrected for its size, and set against HSE06's band edges, with the energies of the states that are stable or nearly so from a larger supercell of 100 atoms at four k-points", "program": "VASP 6.6.1 for the supercells and the alignment of the band edges, and our DFT code for the host's permittivities, gap in HSE06 and competing phases, with our own scripts for the search, the relaxations and the size correction", "known_error": "As it's run here, 16 levels of single donors were 0.12 eV from measured ones on average, or 39% of their mean depth. It gave no value for 4 more, which may be the harder ones. For impurities of all sorts it missed our pass mark in Ge, since it lacked over a fifth of the levels and it often mistook the change from one guest to another: 29 levels were 24% of the gap off on average, and mostly too high. The tests of the method as it's run here weren't blind: the calculation, and our rules for which values count, were refined after results on those cases had been seen, though nothing was fitted to them. With earlier builds and no larger supercell, a blind test missed our pass mark on 20 donors, whose depths were 0.15 eV from measured ones on average (75% of the mean depth). Formation energies were checked only for 8 interstitial 3d metals in Si, and were 0.43 eV (16%) from measured ones on average, and mostly too low.", "formation_energies": "They are VASP's, all raised by 0.09 eV, which is our DFT code's difference from it on single points at a charge of +1, each with its own elements. That is because VASP's PAW files here are lighter."}, "values": {"host_band_gap_in_HSE06_eV": 0.27, "stable_charges": [1, 0], "further_charges_may_be_stable": true, "transition_levels": [{"charges": "+1/0", "rests_on": "a hydrogen-like model with r²SCAN's band mass", "above_valence_band_eV": 0.26, "below_conduction_band_eV": 0.01, "kind": "shallow donor"}], "formation_energy_with_fermi_level_at_valence_band_top_eV": {"+1": 0.8, "0": 1.06}, "formation_energy_with_fermi_level_in_mid_gap_eV": 0.94, "growth_for_these_energies": {"favours_the_defect": "most", "chemical_potentials_from_elements_at_0_K_eV": {"Sb": -0.02, "Sn": 0.0}, "in_equilibrium_with": ["the phases into which the crystal would decompose, in its place", "elemental Sn", "solid Sn₄Sb₃ (structure by analogy)"]}}, "bader_charges": {"method": "Bader's partition of r²SCAN+rVV10's density in our DFT code, on VASP's structures and spins, in units of e. They are usually much smaller than formal charges.", "by_the_cell's_charge": {"+1": {"guest": 1.83, "atom_that_it_replaces": 1.33, "nearest_neighbours": [{"element": "O", "count": 4, "mean_charge": -1.32, "in_the_perfect_crystal": -1.33}]}}}, "second_code": {"method": "Our DFT code repeated the stable states in r²SCAN+rVV10 as single points on VASP's structures and spins, with its own PAW files and its own energies of the elements. It then searched each for a lower electronic state, with the spin free and the atoms held. The structures, the band edges, any change in a larger supercell and any hydrogen-like estimate are taken from the first calculation, so those aren't checked.", "formation_energy_from_the_elements_in_mid_gap": {"VASP_eV": 0.83, "dft_eV": 0.92, "difference_as_percent": 10.2}, "search_by_charge": {"+1": "It found no state more than 0.05 eV lower."}}}, "HSE06": {"method": {"name": "HSE06 supercell at one k-point, with the atoms relaxed from where r²SCAN+rVV10 left them after a search in PBEsol, and corrected for its size, with r²SCAN+rVV10's changes of energy in a larger supercell of 100 atoms at four k-points", "program": "Our DFT code, after the semilocal runs in VASP 6.6.1, with our own scripts for the search, the relaxations and the size correction", "known_error": "As it's run here, 19 levels of single donors were 0.10 eV from measured ones on average, or 32% of their mean depth. It gave no value for 1 more, which may be the harder ones. For impurities of all sorts it missed our pass mark in Ge, since it lacked over a fifth of the levels and it often mistook the change from one guest to another: 30 levels were 24% of the gap off on average, and mostly too high. The tests of the method as it's run here weren't blind: the calculation, and our rules for which values count, were refined after results on those cases had been seen, though nothing was fitted to them. With an earlier build of VASP, no larger supercell and the atoms held, a blind test missed our pass mark on 20 donors, whose depths were 0.13 eV from measured ones on average (59% of the mean depth)."}, "values": {"host_band_gap_eV": 0.33, "stable_charges": [1, 0], "further_charges_may_be_stable": true, "transition_levels": [{"charges": "+1/0", "rests_on": "a hydrogen-like model with r²SCAN's band mass", "above_valence_band_eV": 0.32, "below_conduction_band_eV": 0.01, "kind": "shallow donor"}]}}, "DD-RSH-CAM": {"method": {"name": "DD-RSH-CAM supercell at one k-point, with the atoms relaxed from where r²SCAN+rVV10 left them after a search in PBEsol, and corrected for its size, with r²SCAN+rVV10's changes of energy in a larger supercell of 100 atoms at four k-points", "program": "Our DFT code, after the semilocal runs in VASP 6.6.1, with our own scripts for the search, the relaxations and the size correction", "known_error": "As it's run here, 20 levels of single donors were 0.15 eV from measured ones on average, or 50% of their mean depth, and mostly too deep. For impurities of all sorts it missed our pass mark in Ge, since it lacked over a fifth of the levels and it often mistook the change from one guest to another: 30 levels were 23% of the gap off on average, and mostly too high. The tests of the method as it's run here weren't blind: the calculation, and our rules for which values count, were refined after results on those cases had been seen, though nothing was fitted to them. With an earlier build of VASP, no larger supercell and the atoms held, a blind test missed our pass mark on 17 donors, whose depths were 0.19 eV from measured ones on average (79% of the mean depth)."}, "values": {"host_band_gap_eV": 0.56, "stable_charges": [1, 0], "further_charges_may_be_stable": true, "transition_levels": [{"charges": "+1/0", "rests_on": "a hydrogen-like model with r²SCAN's band mass", "above_valence_band_eV": 0.55, "below_conduction_band_eV": 0.01, "kind": "shallow donor"}]}}}, "agreement": "The functionals r²SCAN+rVV10, HSE06 and DD-RSH-CAM agree that this defect can turn positive (a donor level), and that it is stable at a charge of +1 and 0. A level counts here however deep it is, and needn't dope the crystal. Further charges may be stable in each. The one level that can be compared is (+1/0): r²SCAN+rVV10, HSE06 and DD-RSH-CAM make it shallow by the same hydrogen-like model, and differ by 2% of the gap. These results aren't independent: the hybrids start from r²SCAN+rVV10's structures and spins, or from each other's, and try no other charge, and r²SCAN+rVV10 takes HSE06's band edges.", "formation_energy_from_the_elements_in_mid_gap": {"about": "The guest comes from its element at 0 K, and any atom that it replaces returns to its own, so no compound limits their chemical potentials. The Fermi level is in the middle of HSE06's gap, and each method has its own lowest charge there. The elements have r²SCAN's structures and magnetic orders in each method, but for weak moments and moves worth under 0.05 eV, and any change that r²SCAN found in a larger supercell is added in each. Unless it's noted otherwise, the r²SCAN and rev-vdW-DF2 values are VASP's, shifted by our DFT code's difference from it on single points in r²SCAN. The HSE06 value comes from the same code and supercells as its levels, with no dispersion forces. The rev-vdW-DF2 value comes from single points in VASP on r²SCAN's structures and spins, at each charge within 0.5 eV of the lowest in r²SCAN. HSE06's and rev-vdW-DF2's formation energies haven't been checked against measurements.", "r²SCAN+rVV10": {"program": "VASP, shifted towards our DFT code", "charge": 1, "energy_eV": 0.92}, "HSE06": {"program": "our DFT code", "charge": 1, "energy_eV": 0.83, "by_charge_with_fermi_level_at_valence_band_top_eV": {"+1": 0.66}}, "rev-vdW-DF2": {"program": "VASP, shifted towards our DFT code", "charge": 1, "energy_eV": 0.98}, "agreement": {"on_the_sign": "they agree", "spread_eV": 0.15, "spread_as_percent_of_the_mean_size": 16}}, "explaining_quantities": {"about": "These are for the first supercell, and the charges that came out stable, except those whose energy is only an estimate. Each functional relaxes from the last one's structure, and stops once it's predicted to gain under 8 meV more (16 in r²SCAN, after its first step), so distances may be a few hundredths of an Å off its own minimum, or still the last one's. One k-point can split bonds that should be equal, by as much as 6% for a soft centre in a narrow gap, and so a splitting of that size doesn't show a real distortion. A guest's move off its site may be false too. Orbitals are Kohn–Sham ones at the supercell's one k-point, which misses the band edges, and count from that functional's own valence-band top with no correction for the cell's charge, so they aren't transition levels. The nearest atoms needn't all be bonded.", "host_band_edges_on_r²SCAN+rVV10's_structure_with_the_mean_potentials_aligned": {"r²SCAN+rVV10": {"valence_band_top_eV": 0.0, "conduction_band_bottom_eV": 0.03}, "HSE06": {"valence_band_top_eV": -0.16, "conduction_band_bottom_eV": 0.11}}, "host_static_permittivity_in_r²SCAN_principal_values": [12.6, 22.2, 22.2], "r²SCAN+rVV10": {"moments_and_shares": "within VASP's atomic spheres", "nearest_atoms_of_the_replaced_atom_Å": {"O": [2.22, 2.22, 2.22, 2.22]}, "by_charge": {"+1": {"no_atom_moved_in_this_functional": true, "nearest_atoms_Å": {"O": [2.1, 2.1, 2.1, 2.1]}, "guest_off_its_site_Å": 0.13, "largest_move_of_a_host_atom_Å": 0.06, "the_cell's_moment_μB": 0, "highest_filled_orbital": {"eV": -0.32, "percent_on_the_guest": 1}, "lowest_empty_orbital": {"eV": 1.01, "percent_on_the_guest": 4}}}}, "HSE06": {"moments_and_shares": "Hirshfeld's and Voronoi's, in our DFT code", "nearest_atoms_of_the_replaced_atom_Å": {"O": [2.21, 2.21, 2.21, 2.21]}, "by_charge": {"+1": {"nearest_atoms_Å": {"O": [2.08, 2.08, 2.08, 2.08]}, "guest_off_its_site_Å": 0.13, "largest_move_of_a_host_atom_Å": 0.07, "the_cell's_moment_μB": 0, "highest_filled_orbital": {"eV": -0.36, "percent_on_the_guest": 1}, "lowest_empty_orbital": {"eV": 1.41, "percent_on_the_guest": 4}}}}, "DD-RSH-CAM": {"moments_and_shares": "Hirshfeld's and Voronoi's, in our DFT code", "nearest_atoms_of_the_replaced_atom_Å": {"O": [2.2, 2.2, 2.2, 2.2]}, "by_charge": {"+1": {"nearest_atoms_Å": {"O": [2.07, 2.07, 2.07, 2.07]}, "guest_off_its_site_Å": 0.13, "largest_move_of_a_host_atom_Å": 0.07, "the_cell's_moment_μB": 0, "highest_filled_orbital": {"eV": -0.35, "percent_on_the_guest": 1}, "lowest_empty_orbital": {"eV": 1.66, "percent_on_the_guest": 4}}}}}, "structure": {"host": {"relaxed_in": "r²SCAN+rVV10", "relaxed_by": "our DFT code", "origin_choice": 2, "cell": {"a": 3.795, "c": 4.767}, "sites": [["Sn", "2c", 0.25, 0.25, 0.2403], ["O", "2a", 0.75, 0.25, 0]], "starting_structure": "a measured one from the Crystallography Open Database"}, "defect_in_r²SCAN+rVV10": {"supercell_vectors_Å": [[7.589, -3.795, 4.767], [3.795, 7.589, -4.767], [-3.795, 7.589, 4.767]], "the_16_nearest_atoms_from_the_guest_by_charge_Å": {"+1": [["O", 0.0, -1.84, -1.0], ["O", 1.85, -0.01, -0.99], ["O", 0.01, 1.85, -1.0], ["O", -1.85, 0.01, -1.0], ["Sn", 1.92, 1.91, -2.2], ["Sn", -1.92, 1.92, -2.19], ["Sn", 1.93, -1.92, -2.19], ["Sn", -1.92, -1.91, -2.2], ["Sn", 1.89, 1.89, 2.6], ["Sn", 1.86, -1.9, 2.61], ["Sn", -1.89, -1.88, 2.61], ["Sn", -1.9, 1.89, 2.61], ["Sn", 0.0, -3.81, 0.13], ["Sn", 0.01, 3.82, 0.13], ["Sn", -3.82, 0.01, 0.14], ["Sn", 3.83, 0.0, 0.14]]}}}, "notes": {"on all the methods": ["Charges from +3 to −3 were calculated, in a supercell of 48 atoms whose images lie 9.7 Å apart. There, at one mean-value k-point, away from Γ, VASP relaxed 27 defect structures with PBEsol, and then, with r²SCAN+rVV10, the best at each charge that the defect held. A relaxation stops, often at its first step in the second functional, once it is predicted to gain under 4 meV more in the first or 8 meV in the second (16 after its first step), and that gain is counted. One that runs out of steps may have up to 50 meV left. The size correction (after Kumagai and Oba) uses a static permittivity of 13 to 22 by axis. That permittivity may not be converged. Of the structures in PBEsol, 4 began from random distortions, at a charge of +1. Where PBEsol left other forms near the best there, the lowest few were relaxed in r²SCAN+rVV10 too. Last, one in PBEsol began from the best structure of a nearby charge. That stage found no clearly lower state that is counted. Its best at +3 was so far from stable in PBEsol that it was taken no further.", "At a charge of −1 the extra electrons spread widely from each of the search's usual starting structures that settled in PBEsol, whose conduction band lies too low. So two distorted starting structures were relaxed again at a k-point where that band lies 0.36 eV higher. The lowest structure that kept those electrons localised wasn't the best at that charge back at the usual k-point. A DX centre isn't ruled out.", "With so narrow a gap in r²SCAN the bands are far from parabolic, so the band mass is rough, and so is a shallow level's depth.", "Only the nearest neighbours are listed, so longer bonds may be left out.", "Every value leaves out spin–orbit coupling.", "The host was relaxed with its symmetry kept. On a coarser k-mesh that both codes took, VASP's gap with the supercell's PAW files differs from our DFT code's in HSE06 by +0.017 eV (+6.2%), and in DD-RSH-CAM by +0.030 eV (+8.4%).", "DD-RSH-CAM's share of exact exchange comes from the electronic permittivity in r²SCAN, and wasn't made self-consistent. Fitted to the screening in the random-phase approximation on r²SCAN's bands, its inverse range is 1.30 Å⁻¹.", "The search can still miss a lower structure. In 91 settled defects of a random sample, twelve further random starting structures at each charge that they held lowered the least energy at some Fermi level by over 0.1 eV in 11, in r²SCAN's first supercell. The median of those falls was 0.4 eV (17% of the gap), and the largest 1.9 eV. Counting unstable charges too, 27 of 424 states fell by over 0.1 eV. This record's values include no such further random structures.", "To scale any error here, 0.1 eV is 37% of this crystal's gap in HSE06. The tests and other runs of ours that the methods' notes cite mostly used earlier builds of the programs."], "on r²SCAN+rVV10": ["Aligned by the mean electrostatic potential, HSE06's valence-band top lies 0.16 eV below r²SCAN+rVV10's, and its conduction-band bottom 0.08 eV above r²SCAN+rVV10's, whose gap is 0.03 eV with the supercell's settings. Since its bands meet or nearly do, r²SCAN+rVV10's edges needn't be the same states as HSE06's, so whatever rests on them is rough. Unless it is said below, a deep level stays put while those edges move, so its depth changes by that edge's shift.", "With r²SCAN+rVV10, VASP also relaxed the states that are stable or nearly so in a larger supercell, of 100 atoms whose images lie 12.3 Å apart, and corrected them likewise. That changed their energies by −0.01 eV at +1. In that cell they and the perfect crystal were last relaxed with four k-points in place of one, which by itself changed their energies by up to 0.01 eV. The results include those changes, while the structures are the first cell's. Any other charge takes the change of the nearest one that was repeated. Counting from the valence-band top, the first cell alone gave (+1/0) shallow, about 0.011 eV from the conduction-band bottom by a hydrogen-like model.", "The level (+1/0) is shallow: no deeper state of its electron was found by a search that began in PBEsol, and a hydrogen-like model with a calculated band mass of 0.28 free-electron masses binds it by roughly 0.011 eV.", "At a charge of +1, it has 4 O at 2.10 Å, where Sn had 4 O at 2.22 Å.", "These energies put the crystal 40 meV per atom above its competing phases of other formulas, so it is taken as level with them, which narrows the chemical potentials' range or fixes them.", "With the Fermi level at the valence-band top, the formation energy is 3.13 eV at a charge of −1, 3.82 eV at −2 and 4.66 eV at −3. By these runs those charges are never stable, and in a larger cell the defect may not keep them.", "O₂ is taken as no richer than at 1000 K and 1 bar, and all else is at 0 K.", "The chemical potentials rest on energies at 0 K in r²SCAN+rVV10, by our DFT code, of the elements, the host and any competing phases, each relaxed within its symmetry and searched for lower magnetic states in small cells. Those phases were picked from lists of known and predicted crystals by earlier calculations and learned potentials' estimates, so one may have been missed. Unmeasured cells that seem to be only the host with a little of the guest weren't counted.", "The potentials depend on a compound of which our lists have no measured structure. If it isn't really so stable, the defect would usually cost less."], "on HSE06": ["Our DFT code then relaxed the perfect cell and five of the defect's structures in HSE06, on the same lattice but without dispersion forces. The perfect cell's atoms moved by up to 0.02 Å, which gained 0.05 eV, and the defect's structures were given the same moves beforehand. The valence-band top and the gap of 0.33 eV are HSE06's by our DFT code for the crystal's own cell, whose atoms were relaxed likewise, but on a k-mesh and with its symmetry kept. That widened the gap by 0.06 eV.", "At each structure's end our DFT code searched for a lower electronic state, with the net spin free. The atoms were held in that search, so it can miss a state that is lower only once they have moved. For the states that count it found none more than 0.03 eV lower.", "With r²SCAN+rVV10, VASP also relaxed the states that are stable or nearly so in a larger supercell, of 100 atoms whose images lie 12.3 Å apart, and corrected them likewise. That changed their energies by −0.01 eV at +1. In that cell they and the perfect crystal were last relaxed with four k-points in place of one, which by itself changed their energies by up to 0.01 eV. HSE06 wasn't run in that cell, and its energies at those charges are given the same changes. Any other charge takes the change of the nearest one that was repeated.", "As the Fermi level rises through the gap, the defect's charge goes from +1 to 0. (+1/0) is shallow: no deeper state of its electron was found, and a hydrogen-like model with a calculated band mass of 0.28 free-electron masses binds it by roughly 0.011 eV. No negative state was found to be stable in the gap.", "Counting from the valence-band top, the study from r²SCAN+rVV10's energies, in HSE06's gap of 0.27 eV on r²SCAN's structure, has (+1/0) shallow, about 0.011 eV from the conduction-band bottom by a hydrogen-like model.", "At a charge of +1, it has 4 O at 2.08 Å, where Sn had 4 O at 2.21 Å.", "In HSE06 some of the charge is in a band at a charge of 0, so that state is left out.", "The defect's own relaxation in HSE06 gained 0.01 eV at +1, 0.03 eV at −1, 0.03 eV at −2 and 0.08 eV at −3.", "These further numbers aren't settled. A state at a charge of 0 isn't counted, since some of the charge is in a band. If it is counted, then by HSE06's own states, at +1, 0, −1, −2 and −3, (+1/0) lies 0.81 eV inside the conduction band. The energy of so spread an electron depends on the cell. At its one k-point, the perfect crystal's lowest empty level lies 1.14 eV above the conduction-band bottom, and the electron gains up to 0.16 eV by exchange with itself.", "A shallow level's depth isn't the hybrid's own, since the model takes the mass and permittivity that the study in r²SCAN used."], "on DD-RSH-CAM": ["Our DFT code then relaxed the perfect cell and five of the defect's structures in DD-RSH-CAM, on the same lattice but without dispersion forces. The perfect cell's atoms moved by up to 0.03 Å, which gained 0.26 eV, and the defect's structures were given the same moves beforehand. The valence-band top and the gap of 0.56 eV are DD-RSH-CAM's by our DFT code for the crystal's own cell, whose atoms were relaxed likewise, but on a k-mesh and with its symmetry kept. That widened the gap by 0.20 eV. DD-RSH-CAM's share of exact exchange falls from 100% at short range to 13% at long range, which is the inverse of the crystal's electronic permittivity, and is half way between at 0.4 Å.", "At each structure's end our DFT code searched for a lower electronic state, with the net spin free. The atoms were held in that search, so it can miss a state that is lower only once they have moved. For the states that count it found none more than 0.03 eV lower.", "With r²SCAN+rVV10, VASP also relaxed the states that are stable or nearly so in a larger supercell, of 100 atoms whose images lie 12.3 Å apart, and corrected them likewise. That changed their energies by −0.01 eV at +1. In that cell they and the perfect crystal were last relaxed with four k-points in place of one, which by itself changed their energies by up to 0.01 eV. DD-RSH-CAM wasn't run in that cell, and its energies at those charges are given the same changes. Any other charge takes the change of the nearest one that was repeated.", "As the Fermi level rises through the gap, the defect's charge goes from +1 to 0. (+1/0) is shallow: no deeper state of its electron was found, and a hydrogen-like model with a calculated band mass of 0.28 free-electron masses binds it by roughly 0.011 eV. No negative state was found to be stable in the gap.", "Counting from the valence-band top, the study from r²SCAN+rVV10's energies, in HSE06's gap of 0.3 eV, has (+1/0) shallow, about 0.011 eV from the conduction-band bottom by a hydrogen-like model.", "At a charge of +1, it has 4 O at 2.07 Å, where Sn had 4 O at 2.20 Å.", "In DD-RSH-CAM some of the charge is in a band at a charge of 0, so that state is left out.", "The defect's own relaxation in DD-RSH-CAM gained 0.01 eV at +1, 0.03 eV at −1, 0.05 eV at −2 and 0.14 eV at −3.", "These further numbers aren't settled. A state at a charge of 0 isn't counted, since some of the charge is in a band. If it is counted, then by DD-RSH-CAM's own states, at +1, 0, −1, −2 and −3, (+1/0) lies 0.72 eV inside the conduction band. The energy of so spread an electron depends on the cell. At its one k-point, the perfect crystal's lowest empty level lies 1.17 eV above the conduction-band bottom, and the electron gains up to 0.26 eV by exchange with itself.", "A shallow level's depth isn't the hybrid's own, since the model takes the mass and permittivity that the study in r²SCAN used. In our tests on oxides of Zn, Cd or main-group metals, DD-RSH-CAM's gap was usually wider than the measured one, in nine of them by 0.7 eV on average. So this gap may be too wide, and levels may lie nearer one edge or both than is given."]}, "run_times": ["HSE06 single point, with a search for lower states, in our DFT code (48 atoms): 163 s on 8 vCPUs (AMD EPYC).", "HSE06 relaxation, with a search for lower states, in our DFT code, 7 runs (48 atoms): 127 to 1,390 s each on 8 vCPUs (AMD EPYC, Intel Xeon).", "HSE06 band edges of the host in our DFT code (4 atoms): 5 s on 16 vCPUs (AMD EPYC).", "HSE06 relaxation of the host's own cell in our DFT code (4 atoms): 30 s on 8 vCPUs (Intel Xeon).", "HSE06 band edges of the host in our DFT code (4 atoms): 15 s on 8 vCPUs (AMD EPYC).", "DD-RSH-CAM single point, with a search for lower states, in our DFT code (48 atoms): 249 s on 8 vCPUs (AMD EPYC).", "DD-RSH-CAM relaxation, with a search for lower states, in our DFT code, 7 runs (48 atoms): 233 to 993 s each on 8 vCPUs (AMD EPYC, Intel Xeon).", "DD-RSH-CAM band edges of the host in our DFT code (4 atoms): 12 s on 16 vCPUs (AMD EPYC).", "DD-RSH-CAM relaxation of the host's own cell in our DFT code (4 atoms): 20 s on 8 vCPUs (AMD EPYC).", "DD-RSH-CAM band edges of the host in our DFT code (4 atoms): 45 s on 8 vCPUs (Intel Xeon).", "HSE06 single point of a reference in our DFT code, 2 runs (2 atoms): 22 to 36 s each on 8 vCPUs (AMD EPYC).", "r²SCAN+rVV10 single point, with a search for lower states, in our DFT code, 2 runs (48 atoms): 29 to 162 s each on 8 vCPUs (AMD EPYC, Intel Xeon).", "r²SCAN+rVV10 single point of a reference in our DFT code, 2 runs (2 atoms): 4 to 13 s each on 8 vCPUs (Intel Xeon)."]}